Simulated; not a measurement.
{"formula": "La3Mn2N5", "space_group": "Immm", "property": "magnetic ground state among collinear orders", "method": {"name": "r²SCAN", "program": "dft", "known_error": "On metals of V to Ni other than oxides and halides in our tests, it told rightly whether a magnet has a net moment or is an antiferromagnet in 82 of 96, made strong magnets' net moments 14% too large on average, and gave moments to 13 of 22 that have no magnetic order. Its competing phases and elements may have used any of our builds. Put on one zero, their energies agreed within 0.13 meV per atom in nine of ten, but about one magnetic run in fifty ended in another state."}, "notes": ["The moments are spins alone, and a site's is that within a sphere whose radius is about 0.4 of its atom's shortest bond.", "A label such as N2 counts that element's sites, in the structure's order.", "Plain r²SCAN's moments in the antiferromagnetic metals that we tested were about right where the measured ones are large, but 1 to 2 μB too high where those are about 2 μB or less. Plain r²SCAN also gives moments, small or large, to many metals that have no magnetic order."], "caution": "Some of these results are doubtful; see the notes after them.", "values": {"magnetic_order": "antiferromagnetic", "kind_of_order_is_decided_in_this_method": true, "net_moment_μB_per_formula_unit": 0.0, "site_moments_μB": {"Mn": [2.9, -2.9], "N2": [0.04, -0.04]}, "list_of_orders": [{"order": "the ground state's order (spins opposed in all of the Mn–Mn pairs at 3.60 Å, all at 3.90 Å and all at 3.97 Å)", "energy_meV_per_magnetic_atom": -163}, {"order": "spins opposed in half of the Mn–Mn pairs at 3.60 Å, all at 3.90 Å and all at 3.97 Å", "energy_meV_per_magnetic_atom": -149}, {"order": "spins opposed in none of the Mn–Mn pairs at 3.60 Å, all at 3.90 Å and all at 3.97 Å", "energy_meV_per_magnetic_atom": -148}, {"order": "spins opposed in all of the Mn–Mn pairs at 3.60 Å, all at 3.90 Å and none at 3.97 Å", "energy_meV_per_magnetic_atom": -136}, {"order": "parallel spins", "energy_meV_per_magnetic_atom": 0}]}, "structure": {"cell": {"a": 3.563, "b": 3.935, "c": 20.834}, "sites": [["La", "2a", 0, 0, 0], ["La", "4i", 0, 0, 0.187], ["Mn", "4i", 0, 0, 0.4044], ["N", "2c", 0.5, 0.5, 0], ["N", "4i", 0, 0, 0.3088], ["N", "4j", 0.5, 0, 0.0966]], "relaxed_in": "r²SCAN", "starting_structure": "a calculated one, made by putting other elements into a structure from the Materials Project or the Crystallography Open Database and relaxing it with the learned potential PET-OMat"}, "ground_state": {"method": "r²SCAN", "program": "dft", "energy_above_hull_meV_per_atom": 36}, "notes_on_the_results": {"notes": ["By their coarse meshes of k-points, the list's energies can be several meV off.", "Spins are opposed in all of the Mn–Mn pairs at 3.56 Å and in all at 3.93 Å. The pairs that N bridges at over 140° are Mn–N–Mn at 3.93 Å (179°) and 3.98 Å (180°), all opposed.", "This is the lowest state found from 18 collinear starts. The list's distances and energies, per Mn, are from rougher runs with fewer k-points, on the structure relaxed from parallel spins. With the two compared states relaxed and with the full k-points, this state lies 182 meV per Mn below parallel spins. The list leaves out further states, from −98 up.", "The ground state's bands, in r²SCAN, touch or overlap only slightly, and that functional can close a real gap."]}}